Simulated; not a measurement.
{"formula": "Sc2NiPtC", "space_group": "P4/mmm", "property": "vacancy", "of": {"defect": "Sc vacancy", "ends_as": "Pt on Sc's site beside a vacancy of Pt", "charge": 0}, "method": {"name": "r²SCAN supercell, relaxed in a fixed cell", "program": "dft", "known_error": "In 25 pure metals the vacancy's energy was 0.3 eV from the measured one on average and up to 1.1 eV off; no alloy or metallic compound was checked, and of magnetic compounds only two oxides, whose O vacancies were 0.3 and 0.9 eV too high."}, "notes": ["It is in a supercell of 55 atoms that repeats every 9.6 Å.", "In the compound the chemical potential of Sc is at most its element's, and wherever it is lower, the vacancy costs less by as much.", "The values leave out spin–orbit coupling."], "structure": {"cell": {"a": 4.556, "c": 3.585}, "sites": [["Sc", "2e", 0, 0.5, 0.5], ["Ni", "1a", 0, 0, 0], ["Pt", "1c", 0.5, 0.5, 0], ["C", "1b", 0, 0, 0.5]], "relaxed_in": "r²SCAN", "starting_structure": "a calculated one from the Alexandria database"}, "values": {"formation_energy_with_its_atom_put_in_its_element_eV": 3.34, "the_same_with_no_atom_moved_eV": 4.44, "element_as": "hcp Sc (space group P6_3/mmc, ferromagnetic in r²SCAN, unlike the real metal; the moments lower that metal by about 40 meV per Sc atom)", "change_of_net_moment_muB": 0.0}, "ground_state": {"method": "r²SCAN", "program": "dft", "energy_above_hull_meV_per_atom": 73, "magnetic_order": "none"}, "notes_on_the_results": {"notes": ["Relaxing moves the nearest atoms: 2 C by 0.24 Å inwards. One Pt atom moves into the empty site and leaves its own, so the defect is an antisite beside a vacancy of Pt. The distances that shorten by 0.4 Å or more, to under 3.6 Å, are 2 C–Pt from 3.69 to 2.09 Å, 2 Pt–Sc from 5.40 to 3.08 Å, 2 Ni–Pt from 3.22 to 2.71 Å, 1 Pt–Pt from 4.56 to 3.06 Å, 1 Ni–Pt from 4.82 to 3.25 Å and 1 Ni–Pt from 4.82 to 3.36 Å.", "A learned potential (PET-OMat) gave DFT its first guess, and found no other low minimum by pushing the atoms around this vacancy. The potential also relaxed nearby atoms of other elements into the empty site. Only its lowest result was a further starting structure for DFT, with one Pt moved in from 2.9 Å away. That led to the lowest form. A form with the site still empty could persist behind a barrier, which wasn't calculated. Such a search can miss a still lower form. Also relaxed: the same site from its first guess, 0.33 eV higher (its largest move is Pt's 0.39 Å)."]}, "run_times": {"this_property": ["The learned potential PET-OMat, relaxations of a supercell with a vacancy (54 atoms, 1 defect position): 55 s on 16 vCPUs (AMD EPYC).", "r²SCAN relaxation in a fixed cell, 2 runs (54 atoms, 3×3×3 k-mesh): 41 s (6 steps) and 45 s (7 steps) on 16 vCPUs (AMD EPYC).", "r²SCAN single point, 7 runs: from 27 s (5 atoms, 1,980 k-points) to 3.3 min (54 atoms, 180 k-points) on 16 vCPUs, summing to 12 min.", "r²SCAN single point (5 atoms, 297 k-points): 29 s on 4 vCPUs (Intel Xeon).", "r²SCAN relaxation in a fixed cell, 2 runs (3×3×3 k-mesh): 1.8 min (54 atoms, 7 steps) and 4.0 min (55 atoms, 6 steps) on 16 vCPUs (Intel Xeon).", "r²SCAN single point, 4 runs: from 2.2 min (54 atoms, 3×3×3 k-mesh, spin-polarised) to 28 min (55 atoms, 180 k-points) on 16 vCPUs (Intel Xeon), summing to 51 min.", "Together these used 19 vCPU-hours.", "Its runs, timed or not, include those on the perfect crystal, but not any shared ones behind its element's energy.", "Besides those, the learned potential PET-OMat, relaxations with an atom of another element moved into the empty site: 5 min on 16 vCPUs (AMD EPYC), for 64 vacancies at once."]}}